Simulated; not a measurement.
{"film": "amorphous HfO₂", "guest": "Mn", "method": "Plane-wave PAW DFT in our DFT code, at Γ, in fixed periodic cells with one added atom of the guest. Many starts were proposed by a learned potential, and r²SCAN found every structure here, with a cutoff of 330 eV, coarse grids and a held total spin. Energies are single points at those structures, with a free spin and the program's search for lower electronic states, in r²SCAN, r²SCAN+rVV10 and PBEsol at 570 eV, and in HSE06 and DD-PBE0 at 510 eV. (The cutoffs are smooth, and the program's warnings quote their upper ends, 10% higher.) Another method may prefer another site, spin or path than r²SCAN's. DD-PBE0 is PBE0 with 1/ε∞ of exact exchange, here 0.23. A full shell with a wide gap was tested for a magnetic state only in r²SCAN. There is no spin–orbit coupling, and no thermal or zero-point term. A cell's highest filled and lowest empty Kohn–Sham levels are given where they lie at the guest, shifted for its images, which can put them outside the gap.", "cells": "The film is modelled by 6 periodic cells, with no surface, which were chosen from 12 for a low energy and a wide gap. First the learned potential PET-MAD-S 1.6 quenched them from the melt at a median rate of about 70 K/ps, with springs to keep hot anions from pairing. r²SCAN, in an earlier build of our DFT code, then aged each by keeping whichever of over 100 local disturbances lowered it, and r²SCAN+rVV10 relaxed it to zero stress. This record uses 4 of them.", "check_against_measurements": "We found no measured energy of solution or charge level to check these against. Ten ions' bonds in silica, two silicate glasses and As₂Se₃ were a mean of 3.7% from those in X-ray absorption, and mostly too long, which missed our mark of 3%. The measured ions have compensating charges nearby, which these lack, and six are in a glass of another composition.", "known_errors": "Cells scatter by a median 0.14 eV, and in 10 trials another seed's first search moved the stablest energy by a mean of 0.15 eV (each about 6% of a typical one), and at worst by 0.65 eV. In cells four times as large, 9 energies at charge +1 moved by a mean of 0.02 eV (about 1%), 16 at +2 by 0.10 eV (2%), and 10 at higher charges by 0.25 eV (5%), and at worst by 0.53 eV. About a tenth of charged sites have a potential that is centred away from the guest, and can be further off. VASP's r²SCAN, at the same structures, differed from 21 energies of solution by a mean of 0.04 eV (1.5%). A search twice as hard found a site over 0.1 eV lower for 16 of 81 charges, and ended that much higher for 3. Real films have rarer and deeper sites, and other defects, than a few small cells do, and their density may differ.", "film_alone": {"atoms_in_a_cell": {"Hf": 36, "O": 72}, "density_g_per_cm3": 9.71, "r²SCAN_permittivity_at_Γ_as_a_median_of_three_cells": {"static": 19.0, "optical": 4.43}, "gap_at_Γ_eV": {"r²SCAN": 4.46, "r²SCAN+rVV10": 4.43, "PBEsol": 3.91, "HSE06": 5.57, "DD-PBE0": 6.14}}, "definitions": "An energy of solution is that of moving one atom from its own crystal (Mn started in its antiferromagnetic tetragonal (γ) form, which in r²SCAN and r²SCAN+rVV10 slides to bcc, relaxed in each semilocal method on a dense mesh), or from the vacuum, to the lowest site found in a cell. Any electrons go to or from the middle of that method's gap. A real contact sets another Fermi level, and each eV higher adds the charge × 1 eV, so a negative energy needn't mean that the metal dissolves. A charge is the whole cell's, and needn't be the guest's oxidation state. Its images are corrected by Kumagai and Oba's scheme. Charges from 0 to +4 were tried. A learned potential relaxed over 100 starts in a cell, in its voids and its bonds, and at each charge r²SCAN relaxed the lowest few and some others. In cell 1 r²SCAN also started from low sites found there for Ru, Ti and Cr. In cell 3 r²SCAN also started from low sites found there for Ag, Ge and Cr. In cell 4 r²SCAN also started from low sites found there for Nb, In and Ga. The guest replaces no atom, so a slow reaction with the film could end lower. A charge has values only if r²SCAN leaves no loose electron, hole or spin in the film in at least half of the cells, though the film's own bonds may take up or give a pair of electrons. A level under 0 or over the gap lies in a band. Two of the film's atoms count as bonded up to 0.33 Å over their covalent radii's sum, unless both are Si, Ge, B or P and they share two or more N, O or C neighbours. A bond is listed as broken or made only if their distance also changes by over 0.5 Å, and a metal's contacts with metals, Si or Ge aren't listed.", "stablest_charge_at_mid-gap": {"r²SCAN": "+2", "r²SCAN+rVV10": "+2", "PBEsol": "+2", "HSE06": "+2", "DD-PBE0": "+2"}, "its_mean_energy_of_solution_eV": {"from_the_free_atom": {"r²SCAN": -4.14, "r²SCAN+rVV10": -4.57, "PBEsol": -4.52, "HSE06": -3.99, "DD-PBE0": -3.98}}, "references'_moments_μB": {"the_free_atom": 5.0, "an_atom_of_its_crystal": {"r²SCAN": 3.7, "r²SCAN+rVV10": 3.7, "PBEsol": 0.9}}, "mean_charge_levels_over_the_valence_edge_eV": {"r²SCAN": {"+4/+3": 1.04, "+3/+2": 1.7, "+2/+1": 3.23}, "r²SCAN+rVV10": {"+4/+3": 1.04, "+3/+2": 1.69, "+2/+1": 3.21}, "PBEsol": {"+4/+3": 1.11, "+3/+2": 1.77, "+2/+1": 2.79}, "HSE06": {"+4/+3": 1.27, "+3/+2": 2.13, "+2/+1": 4.13}, "DD-PBE0": {"+4/+3": 1.6, "+3/+2": 2.43, "+2/+1": 4.38}}, "methods_agree_on": {"the_stablest_charge": true, "the_sign_from_its_crystal": false, "the_sign_from_the_free_atom": true}, "by_charge": {"+1": {"mean_from_its_crystal_eV": {"r²SCAN": 0.08, "r²SCAN+rVV10": -0.11, "PBEsol": 0.87}, "mean_from_the_free_atom_eV": {"r²SCAN": -3.14, "r²SCAN+rVV10": -3.57, "PBEsol": -3.69, "HSE06": -2.65, "DD-PBE0": -2.67}, "r²SCAN_lowest_sites": {"cell 1": {"from_its_crystal_eV": 0.76, "charge_correction_in_that_eV": 0.11, "film's_bonds_changed": "none", "neighbours_Å": "O 2.03, O 2.21, O 2.25, O 2.32, O 2.37, Hf 2.67", "guest's_Bader_charge_e": 1.04, "cell's_moment_μB": 4.0, "guest's_Hirshfeld_moment_μB": 3.86, "highest_filled_level": {"over_the_film's_valence_edge_eV": 2.55, "share_on_the_guest": 0.54}, "atoms_within_3.6_Å_of_the_guest_xyz": "O 1.01 -1.62 -0.68; O -2.02 0.44 -0.77; O 1.63 1.38 0.72; O -1.01 -2.07 0.28; O -1.27 0.93 1.77; O -0.34 2.63 -0.29; Hf 1.00 -1.94 1.53; Hf -1.10 1.72 -2.02; Hf 0.23 2.29 1.99; O 0.48 -0.47 3.04; O 0.89 1.71 -2.47; O 2.92 -1.19 0.74; Hf -3.31 0.21 0.95; Hf -2.57 -1.43 -1.84; Hf 1.67 2.91 -0.96; O -1.38 -0.15 -3.29"}, "cell 2": {"from_its_crystal_eV": -0.25, "charge_correction_in_that_eV": 0.13, "film's_bonds_changed": {"broken": {"Hf–O": 12}, "made": {"Hf–O": 14}}, "neighbours_Å": "O 2.03, O 2.05, O 2.09, O 2.16, O 2.28, O 2.61, Hf 3.53", "guest's_Bader_charge_e": 1.31, "cell's_moment_μB": 4.0, "guest's_Hirshfeld_moment_μB": 4.16, "highest_filled_level": {"over_the_film's_valence_edge_eV": 2.28, "share_on_the_guest": 0.2}, "atoms_within_3.6_Å_of_the_guest_xyz": "O 1.95 0.43 -0.35; O 0.44 0.13 2.00; O -1.57 1.36 0.25; O -1.46 -1.52 0.47; O -0.19 -1.07 -2.01; O 0.25 2.00 -1.66; Hf -2.92 -0.21 -0.16; Hf -0.07 -2.07 2.09; Hf 1.82 -0.25 -2.46; Hf 2.55 0.31 1.89; O 2.12 -1.76 1.74; Hf 2.06 2.55 -0.72; O -2.60 0.79 -2.07; O 2.20 2.26 1.49; Hf -1.38 -2.87 -1.49; Hf 1.99 -2.91 -0.04"}, "cell 3": {"from_its_crystal_eV": 0.24, "charge_correction_in_that_eV": 0.11, "film's_bonds_changed": "none", "neighbours_Å": "O 1.97, O 1.99, O 2.21", "guest's_Bader_charge_e": 0.99, "cell's_moment_μB": 4.0, "guest's_Hirshfeld_moment_μB": 3.92, "highest_filled_level": {"over_the_film's_valence_edge_eV": 3.01, "share_on_the_guest": 0.59}}, "cell 4": {"from_its_crystal_eV": -0.42, "charge_correction_in_that_eV": 0.13, "film's_bonds_changed": {"broken": {"Hf–O": 24}, "made": {"Hf–O": 26}}, "neighbours_Å": "O 1.97, O 2.04, O 2.08, O 2.12", "guest's_Bader_charge_e": 1.47, "cell's_moment_μB": 6.0, "guest's_Hirshfeld_moment_μB": 4.46}}}, "+2": {"mean_from_the_free_atom_eV": {"r²SCAN": -4.14, "r²SCAN+rVV10": -4.57, "PBEsol": -4.52, "HSE06": -3.99, "DD-PBE0": -3.98}, "r²SCAN_lowest_sites": {"cell 1": {"from_its_crystal_eV": -0.05, "charge_correction_in_that_eV": 0.42, "film's_bonds_changed": "none", "neighbours_Å": "O 1.91, O 1.99, O 2.00, O 2.07", "guest's_Bader_charge_e": 1.44, "cell's_moment_μB": 5.0, "guest's_Hirshfeld_moment_μB": 4.31, "highest_filled_level": {"over_the_film's_valence_edge_eV": 0.76, "share_on_the_guest": 0.6}, "atoms_within_3.6_Å_of_the_guest_xyz": "O -0.52 -1.45 1.13; O -0.48 1.92 -0.22; O 1.28 -0.80 -1.31; O 1.80 0.55 0.85; O -2.68 -0.12 0.39; O -1.25 -1.71 -1.85; Hf -2.08 -2.14 0.08; Hf 1.09 2.50 1.24; Hf -2.25 1.90 0.92; Hf 0.13 -0.59 -3.03; Hf 2.69 0.84 -1.28; O -0.69 2.01 2.25; O 1.00 1.30 -2.66; Hf 0.82 -1.84 2.52; O 2.22 -2.30 0.91; O 2.03 2.81 -0.58; O -0.12 -0.24 3.53"}, "cell 2": {"charge_correction_in_that_eV": 0.47, "film's_bonds_changed": {"broken": {"Hf–O": 12}, "made": {"Hf–O": 14}}, "neighbours_Å": "O 1.98, O 2.01, O 2.06, O 2.19, O 2.38, O 2.45", "guest's_Bader_charge_e": 1.48, "cell's_moment_μB": 5.0, "guest's_Hirshfeld_moment_μB": 4.38, "highest_filled_level": {"over_the_film's_valence_edge_eV": 1.31, "share_on_the_guest": 0.62}}, "cell 3": {"from_its_crystal_eV": -0.74, "charge_correction_in_that_eV": 0.43, "film's_bonds_changed": {"broken": {"Hf–O": 1}}, "neighbours_Å": "O 2.02, O 2.05, O 2.06, O 2.17, O 2.39", "guest's_Bader_charge_e": 1.47, "cell's_moment_μB": 5.0, "guest's_Hirshfeld_moment_μB": 4.44, "highest_filled_level": {"over_the_film's_valence_edge_eV": 0.92, "share_on_the_guest": 0.6}, "atoms_within_3.6_Å_of_the_guest_xyz": "O 0.75 -1.28 -1.37; O -0.82 1.12 -1.52; O 0.70 0.22 1.92; O 1.35 1.66 -0.33; O -2.10 0.10 1.13; Hf 0.20 0.04 -2.96; O -1.32 -2.14 1.83; Hf -1.04 -0.41 2.94; O 3.05 -1.01 0.42; Hf 1.70 2.21 1.72; Hf -0.06 3.08 -1.16; O -1.45 -2.82 -0.88; Hf -2.78 -1.80 0.31; O 2.35 0.14 -2.67; Hf 2.79 -1.71 -1.43; Hf 2.29 -1.05 2.54"}, "cell 4": {"from_its_crystal_eV": -1.87, "charge_correction_in_that_eV": 0.27, "film's_bonds_changed": {"broken": {"Hf–O": 17}, "made": {"Hf–O": 19}}, "neighbours_Å": "O 2.03, O 2.05, O 2.06, O 2.19", "guest's_Bader_charge_e": 1.52, "cell's_moment_μB": 5.0, "guest's_Hirshfeld_moment_μB": 4.54, "highest_filled_level": {"over_the_film's_valence_edge_eV": 0.9, "share_on_the_guest": 0.64}, "atoms_within_3.6_Å_of_the_guest_xyz": "O -0.70 0.69 -1.78; O 2.04 -0.18 -0.09; O -0.62 -1.95 -0.24; O -1.00 1.66 1.02; O 1.74 2.28 1.25; O 0.03 -1.52 -2.91; O -0.53 -2.05 2.54; Hf -2.14 2.04 -1.54; O 1.91 2.19 -1.82; Hf 2.91 -1.54 -1.23; Hf -1.88 -2.75 1.15; Hf 3.14 1.70 -0.09; Hf 0.08 3.48 0.84"}}}, "+3": {"mean_from_its_crystal_eV": {"r²SCAN+rVV10": -0.58, "PBEsol": 0.22}, "mean_from_the_free_atom_eV": {"r²SCAN": -3.62, "r²SCAN+rVV10": -4.04, "PBEsol": -4.34, "HSE06": -3.33, "DD-PBE0": -3.33}, "r²SCAN_lowest_sites": {"cell 1": {"from_its_crystal_eV": 0.08, "charge_correction_in_that_eV": 0.59, "film's_bonds_changed": {"broken": {"Hf–O": 23}, "made": {"Hf–O": 20}}, "neighbours_Å": "O 1.85, O 1.90, O 1.91, O 1.95, O 2.04", "guest's_Bader_charge_e": 1.74, "cell's_moment_μB": 4.0, "guest's_Hirshfeld_moment_μB": 3.49, "highest_filled_level": {"over_the_film's_valence_edge_eV": 0.41, "share_on_the_guest": 0.47}, "lowest_empty_level": {"over_the_film's_valence_edge_eV": 2.48, "share_on_the_guest": 0.56}, "atoms_within_3.6_Å_of_the_guest_xyz": "O -1.61 -0.34 -0.84; O -1.17 0.60 1.37; O 1.34 1.23 0.59; O 0.67 0.56 -1.74; O 1.13 -1.70 0.07; Hf -1.31 1.13 -2.30; Hf 0.28 1.60 2.41; O -1.33 -2.59 0.64; Hf 0.41 -2.46 1.84; O 0.11 -0.73 3.06; Hf 1.58 2.44 -1.31; Hf -3.18 0.53 0.58; O -2.44 2.10 -0.82; O 3.47 -0.40 -0.53; Hf 2.62 -1.99 -1.41"}, "cell 2": {"charge_correction_in_that_eV": 0.97, "film's_bonds_changed": {"broken": {"Hf–O": 11}, "made": {"Hf–O": 14}}, "neighbours_Å": "O 1.82, O 1.86, O 1.88, O 1.99, O 2.48", "guest's_Bader_charge_e": 1.76, "cell's_moment_μB": 4.0, "guest's_Hirshfeld_moment_μB": 3.57, "highest_filled_level": {"over_the_film's_valence_edge_eV": -0.76, "share_on_the_guest": 0.28}, "lowest_empty_level": {"over_the_film's_valence_edge_eV": 2.18, "share_on_the_guest": 0.54}, "atoms_within_3.6_Å_of_the_guest_xyz": "O -1.67 0.66 0.28; O 1.78 -0.32 -0.44; O 0.33 -0.41 1.81; O 0.14 1.24 -1.55; O -1.27 -2.12 0.21; O -0.19 -1.83 -2.22; Hf 2.11 1.89 -0.90; O 2.22 1.55 1.29; Hf 2.49 -0.41 1.76; Hf -2.94 -0.94 -0.28; Hf 1.73 -1.02 -2.61; Hf -1.68 2.05 -1.96; O 1.83 -2.41 1.40; O -2.58 0.09 -2.13; Hf -0.22 -2.75 1.98"}, "cell 3": {"from_its_crystal_eV": 0.26, "charge_correction_in_that_eV": 0.9, "film's_bonds_changed": {"broken": {"Hf–O": 1}}, "neighbours_Å": "O 1.85, O 1.93, O 1.97, O 2.03, O 2.05", "guest's_Bader_charge_e": 1.76, "cell's_moment_μB": 4.0, "guest's_Hirshfeld_moment_μB": 3.56, "highest_filled_level": {"over_the_film's_valence_edge_eV": -0.09, "share_on_the_guest": 0.46}, "lowest_empty_level": {"over_the_film's_valence_edge_eV": 1.74, "share_on_the_guest": 0.57}, "atoms_within_3.6_Å_of_the_guest_xyz": "O -0.73 0.82 -1.49; O 0.79 -0.14 1.76; O 1.40 1.34 -0.34; O 0.82 -1.37 -1.25; O -1.81 -0.14 0.95; Hf 0.30 -0.25 -2.99; Hf 0.03 2.85 -1.20; Hf -0.93 -0.71 2.92; Hf 1.81 1.94 1.70; O -1.31 -2.42 1.87; Hf -2.68 -2.11 0.26; O 0.34 3.33 0.79; O 3.21 -1.32 0.40; O -1.35 -3.12 -0.91"}, "cell 4": {"from_its_crystal_eV": -1.36, "charge_correction_in_that_eV": 0.53, "film's_bonds_changed": {"broken": {"Hf–O": 35}, "made": {"Hf–O": 32}}, "neighbours_Å": "O 1.88, O 1.91, O 1.91, O 1.93, O 2.03, O 2.52", "guest's_Bader_charge_e": 1.79, "cell's_moment_μB": 4.0, "guest's_Hirshfeld_moment_μB": 3.53, "highest_filled_level": {"over_the_film's_valence_edge_eV": 0.95, "share_on_the_guest": 0.56}, "lowest_empty_level": {"over_the_film's_valence_edge_eV": 2.97, "share_on_the_guest": 0.55}}}}, "+4": {"mean_from_its_crystal_eV": {"r²SCAN": 0.8, "r²SCAN+rVV10": 0.59, "PBEsol": 1.06}, "mean_from_the_free_atom_eV": {"r²SCAN": -2.42, "r²SCAN+rVV10": -2.86, "PBEsol": -3.5, "HSE06": -1.81, "DD-PBE0": -1.86}, "r²SCAN_lowest_sites": {"cell 1": {"charge_correction_in_that_eV": 1.26, "film's_bonds_changed": {"broken": {"Hf–O": 6}, "made": {"Hf–O": 5}}, "neighbours_Å": "O 1.79, O 1.84, O 1.85, O 1.88, O 1.91, O 1.97", "guest's_Bader_charge_e": 1.93, "cell's_moment_μB": 3.0, "guest's_Hirshfeld_moment_μB": 2.6, "lowest_empty_level": {"over_the_film's_valence_edge_eV": 1.87, "share_on_the_guest": 0.71}}, "cell 2": {"charge_correction_in_that_eV": 1.15, "film's_bonds_changed": {"broken": {"Hf–O": 13}, "made": {"Hf–O": 11}}, "neighbours_Å": "O 1.79, O 1.86, O 1.86, O 1.93, O 2.02, O 2.03", "guest's_Bader_charge_e": 1.97, "cell's_moment_μB": 3.0, "guest's_Hirshfeld_moment_μB": 2.63, "highest_filled_level": {"over_the_film's_valence_edge_eV": -0.7, "share_on_the_guest": 0.25}, "lowest_empty_level": {"over_the_film's_valence_edge_eV": 1.89, "share_on_the_guest": 0.57}, "atoms_within_3.6_Å_of_the_guest_xyz": "O -0.87 0.04 -1.56; O 0.38 -1.82 0.02; O -1.68 -0.04 0.79; O 1.81 0.13 -0.66; O 0.21 2.00 0.17; O 0.41 0.07 1.99; Hf -2.76 0.59 -0.75; Hf 0.16 -1.98 2.16; Hf 2.50 -1.88 -0.52; Hf 0.21 2.32 2.18; Hf 2.38 2.15 -0.29; O 1.38 2.24 -2.19; O -2.18 2.55 -1.00; Hf 1.97 0.28 -2.95"}, "cell 3": {"from_its_crystal_eV": 1.78, "charge_correction_in_that_eV": 1.25, "film's_bonds_changed": {"broken": {"Hf–O": 2}, "made": {"Hf–O": 2}}, "neighbours_Å": "O 1.86, O 1.88, O 1.89, O 1.89, O 1.91, O 1.94", "guest's_Bader_charge_e": 1.97, "cell's_moment_μB": 3.0, "guest's_Hirshfeld_moment_μB": 2.65, "lowest_empty_level": {"over_the_film's_valence_edge_eV": 1.62, "share_on_the_guest": 0.55}, "atoms_within_3.6_Å_of_the_guest_xyz": "O 1.75 -0.60 -0.19; O 0.25 -0.77 1.70; O 0.20 0.83 -1.68; O -1.78 0.59 0.21; O 0.69 1.59 0.80; O -0.67 -1.80 -0.20; Hf 2.11 0.29 1.85; Hf -0.96 2.62 -0.80; Hf 0.97 -2.70 0.98; Hf -2.35 -1.34 1.37; Hf 2.22 -0.09 -2.19; O -1.84 -0.06 2.95"}, "cell 4": {"from_its_crystal_eV": -0.52, "charge_correction_in_that_eV": 1.0, "film's_bonds_changed": {"broken": {"Hf–O": 35}, "made": {"Hf–O": 32}}, "neighbours_Å": "O 1.84, O 1.85, O 1.87, O 1.88, O 1.89, O 2.13", "guest's_Bader_charge_e": 1.99, "cell's_moment_μB": 3.0, "guest's_Hirshfeld_moment_μB": 2.66, "highest_filled_level": {"over_the_film's_valence_edge_eV": -0.7, "share_on_the_guest": 0.21}, "lowest_empty_level": {"over_the_film's_valence_edge_eV": 1.9, "share_on_the_guest": 0.56}, "atoms_within_3.6_Å_of_the_guest_xyz": "O -0.24 -1.69 0.69; O 1.39 -0.72 -1.00; O 0.90 0.65 1.50; O -1.57 0.47 0.92; O -0.21 1.57 -1.02; O -1.23 -0.56 -1.65; Hf -2.35 -1.38 0.82; Hf 1.60 -2.56 0.09; Hf 0.37 -1.36 -2.72; Hf -1.79 2.47 0.73; O 2.30 2.32 0.04; Hf -1.56 1.51 -2.65; Hf 1.23 2.66 1.79; O 2.32 -1.76 1.87"}}}}, "charges_with_no_value": {"0": "In r²SCAN an electron lies in the film, away from the guest, in most or all of the cells."}, "doubts": ["Some of these results are doubtful; see the notes after them."], "notes_on_the_results": {"doubts": ["At charge +1 in cell 2, the charge may only just stay at the guest, as it didn't in the search's first look, which can have been at another site.", "At charge +1 in cell 2, the film ends 0.40 eV lower in r²SCAN once the guest is taken out again, and that gain isn't counted.", "At charge +1 in cell 4, in r²SCAN, r²SCAN+rVV10, PBEsol, HSE06 and DD-PBE0, an electron lies in the film, away from the guest.", "At charge +1, the cells' sites rank quite differently in PBEsol than in r²SCAN, so the mean there is probably too high, and its levels unsure.", "At charge +2 in cell 2, the film ends 0.40 eV lower in r²SCAN once the guest is taken out again, and that gain isn't counted.", "At charge +3 in cell 2, the film ends 0.39 eV lower in r²SCAN once the guest is taken out again, and that gain isn't counted.", "At charge +4 in cell 2, the film ends 0.36 eV lower in r²SCAN once the guest is taken out again, and that gain isn't counted."]}, "run_times": ["the guest's starting places, by geometry alone, 4 runs: 7 s each on 4 vCPUs (AMD EPYC).", "relaxations with a learned potential, and not DFT, 40 runs (109 atoms): 5 to 20 s each on one shared H100.", "relaxations at each charge, in r²SCAN at the searches' cutoff, in our DFT code, 4 runs (109 atoms): 248 to 371 s each on one H100.", "relaxations at each charge, in r²SCAN at the searches' cutoff, in our DFT code, 17 runs (109 atoms): 665 to 3,942 s each on 4 vCPUs (AMD EPYC, AMD EPYC 9755).", "relaxations of the film with the guest taken out, in r²SCAN at the searches' cutoff, in our DFT code, 11 runs (108 atoms): 154 to 853 s each on 4 vCPUs (AMD EPYC, AMD EPYC 9755).", "single points in r²SCAN, with the search for lower states, in our DFT code, 10 runs (108 atoms): 143 to 651 s each on 8 vCPUs (AMD EPYC 9755).", "single points in r²SCAN, then r²SCAN+rVV10, then PBEsol, with the search for lower states, in our DFT code, 24 runs (108 to 109 atoms): 116 to 909 s each on 8 vCPUs (AMD EPYC, AMD EPYC 9755, Intel Xeon, Intel Xeon 6975P-C, Intel Xeon Platinum 8488C).", "single points in HSE06, then DD-PBE0, with the search for lower states, in our DFT code, 4 runs (108 atoms): 16 to 25 s each on one H200.", "single points in HSE06, then DD-PBE0, with the search for lower states, in our DFT code, 20 runs (109 atoms): 32 to 65 s each on one H100.", "the free atom in r²SCAN, in our DFT code (1 atoms): 28 s on 8 vCPUs (AMD EPYC).", "the free atom in r²SCAN+rVV10, in our DFT code (1 atoms): 37 s on 8 vCPUs (AMD EPYC).", "the free atom in PBEsol, in our DFT code (1 atoms): 21 s on 8 vCPUs (AMD EPYC).", "the free atom in HSE06, in our DFT code (1 atoms): 31 s on 8 vCPUs (AMD EPYC).", "the free atom in DD-PBE0, in our DFT code (1 atoms): 36 s on 8 vCPUs (AMD EPYC).", "the guest's own crystal, relaxed in r²SCAN, in our DFT code (2 atoms): 22 s on 8 vCPUs (AMD EPYC).", "the guest's own crystal, relaxed in r²SCAN+rVV10, in our DFT code (2 atoms): 30 s on 8 vCPUs (AMD EPYC).", "the guest's own crystal, relaxed in PBEsol, in our DFT code (2 atoms): 14 s on 8 vCPUs (AMD EPYC)."]}